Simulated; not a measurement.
{"material": "amorphous B₆₁H₃₁N₈ at 1.175 g/cm³", "nominal_atomic_percent": {"B": 61.0, "H": 31.0, "N": 8.0}, "how_its_cells_were_made": "Learned potentials (NEPs) cooled 6 melts of about 127 atoms (starting temperature 1700 to 2200 K) at 3.8 to 18 K/ps, at the stated density. Of several coolings of each, the amorphous one of lowest energy was annealed by the learned potential PET-MAD. The amorphous ones were 6 from NEP89. VASP, in r²SCAN+rVV10 without spin, then relaxed each glass's atoms at 0 K. Springs hindered gas molecules from forming while it was hot. The density is an input. So fast a quench leaves far more dangling bonds than a real film has, and the composition may really crystallise or unmix.", "cells": 4, "density": {"method": "It's an input.", "g_per_cm3": 1.18}, "pressure": {"method": "The static pressure at that density, in r²SCAN+rVV10 by our DFT code.", "known_error": "It was within 1.5 GPa of VASP's in 19 films. It depends on the quench, and isn't a prediction of a deposited film's stress.", "gpa": -0.5}, "thermal_conductivity": {"method": "Calculated by the harmonic theory of Allen and Feldman, in r²SCAN+rVV10 without spin, by our plane-wave PAW DFT code. That relaxed each cell's atoms again at its volume, to 0.003 eV/Å, and found its force constants by perturbation theory, at 500 eV and the k-point (¼, ¼, ¼). They were interpolated to 4×4×4 wavevectors, with the long-ranged forces of the Born charges. Those forces are left out in cells 1 and 3, and the levels there are smeared by 0.05 eV. A mode's diffusivity sums its couplings to the others by the heat flux, and we gave that sum's delta function a Gaussian's standard deviation of 2 meV, which is four spacings of the lower half of the modes. The modes have Bose–Einstein statistics, and the structure is frozen at every temperature. Anharmonicity, the long free paths of sound waves, any electrons' heat and a film's interfaces are left out.", "known_error": "It failed its check, and can read far too low. For 17 films of silicon nitride, silicon and carbon at room temperature, it gave a median 0.7 of the measured value, and 0.4 to 1.0 for eight in ten. It told them apart no better than one constant does. Hydrogenated silicon came out at a third of the measured value, and a bulk diamond-like carbon at under a tenth. Three carbon films read 0.8 to 1.5 at room temperature, and 0.4 to 0.9 at 100 K.", "numerical_tests": "In tests on ten networks' cells, more k-points moved the value at 300 K by 1% or less, and the Born charges' forces by up to 3%. Twice the atoms raised silicon's by 11%. VASP's force constants, with our own sum, agreed within about 1% in one cell.", "cautions": ["Some of these results are doubtful; see the notes after them."], "at_300_k_w_per_m_k": 0.354, "its_standard_error_over_the_cells": 0.02, "by_cell_at_300_k_w_per_m_k": {"1": 0.335, "2": 0.409, "3": 0.31, "4": 0.362}, "thermal_diffusivity_at_300_k_mm2_per_s": 0.234, "by_temperature_w_per_m_k": {"100 K": 0.158, "150 K": 0.216, "200 K": 0.269, "250 K": 0.315, "300 K": 0.354, "400 K": 0.412, "500 K": 0.449, "600 K": 0.474}, "notes_on_the_results": {"cautions": ["In cell 4, some interpolated modes away from Γ are imaginary, and are left out.", "In cells 1 and 3, halving or doubling the Gaussian changes the value at 300 K by 12%.", "In every cell, halving or doubling the Gaussian changes the value at 100 K by 11 to 13%.", "Cell 1: Its response to a field was very uneven, or off by over 10% by the program's estimate, so it was run again without the field."]}}, "minimum_thermal_conductivity": {"method": "Cahill and Pohl's formula, for comparison, with the speeds of sound from Voigt's averages of VASP's r²SCAN+rVV10 elastic constants. For those a learned potential proposed how the ions follow a strain.", "known_error": "For 17 films, the value at 300 K was a median 0.75 of the measured one, and 0.55 to 1.5 for eight in ten. It told them apart no better than one constant does.", "longitudinal_and_transverse_speeds_km_per_s": [5.88, 3.59], "at_300_k_w_per_m_k": 1.2, "at_high_temperature_w_per_m_k": 1.4}, "thermodynamics": {"method": "Our harmonic sums over the same r²SCAN+rVV10 modes of our DFT code, at constant volume.", "known_error": "They weren't checked against measurements. They leave out anharmonicity, expansion, the glass transition and the configurational entropy.", "heat_capacity_j_per_g_k": {"100 K": 0.262, "150 K": 0.482, "200 K": 0.75, "250 K": 1.03, "300 K": 1.29, "400 K": 1.7, "500 K": 1.99, "600 K": 2.2}, "vibrational_entropy_at_300_k_j_per_k_and_mole_of_atoms": 7.23, "zero_point_energy_mev_per_atom": 168.0}, "vibrations": {"method": "Our sums over the same harmonic r²SCAN+rVV10 modes and Allen–Feldman diffusivities of our DFT code, with the cells pooled. A participation ratio is 1 where all atoms share a mode's energy equally.", "known_error": "They weren't checked against measurements. In four cells of various glasses, VASP's wavenumbers agreed within about 5 cm⁻¹ (root mean square). So small a cell describes the lowest band poorly, and overstates a localised mode's participation ratio.", "columns": ["per cent of the modes", "their mean diffusivity in mm²/s", "per cent of the conductivity at 300 K", "their mean participation ratio at Γ", "per cent of the infrared intensity at Γ, by the Born charges of cells 2 and 4"], "by_wavenumber_per_cm": {"0 to 200": [6.7, 0.632, 42.5, 0.29, 0.4], "200 to 400": [9.2, 0.266, 21.4, 0.3, 1.9], "400 to 600": [16.6, 0.163, 17.7, 0.3, 4.4], "600 to 800": [21.4, 0.116, 11.1, 0.32, 6.1], "800 to 1000": [25.2, 0.098, 6.6, 0.25, 7.1], "1000 to 1200": [6.4, 0.06, 0.7, 0.12, 9.2], "1200 to 1400": [2.4, 0.089, 0.2, 0.05, 24.8], "1400 to 1600": [0.8, 0.022, 0.0, 0.03, 12.2], "1600 to 1800": [0.3, 0.022, 0.0, 0.03, 5.3], "1800 to 2000": [0.5, 0.026, 0.0, 0.03, 6.5], "2000 to 2200": [0.6, 0.036, 0.0, 0.02, 12.2], "2200 to 2400": [0.1, 0.0, 0.0, 0.01, 0.1], "2400 to 2600": [1.2, 0.002, 0.0, 0.01, 1.5], "2600 to 2800": [8.1, 0.004, 0.0, 0.02, 7.6], "2800 to 3000": [0.1, 0.001, 0.0, 0.01, 0.1], "3200 to 3400": [0.1, 0.0, 0.0, 0.01, 0.0], "3400 to 3600": [0.3, 0.0, 0.0, 0.01, 0.4], "3600 to 3800": [0.1, 0.0, 0.0, 0.01, 0.1]}}, "notes_on_the_results": {"remarks": ["At this density 1 of the 6 melts ended with a large hole, or with no network that runs through the cell in all three directions, and is left out.", "One melt gave no relaxation. The relaxation stalled.", "The cells that count have small voids, as 3% of their volume lies over 2.5 Å from any atom."]}, "run_times": ["r²SCAN+rVV10 relaxation, perturbation theory with a field and Allen–Feldman sums in our DFT code, 3 runs (126 to 128 atoms): 654 to 767 s each on 16 vCPUs (AMD EPYC).", "r²SCAN+rVV10 relaxation, perturbation theory and Allen–Feldman sums in our DFT code, 2 runs (126 to 128 atoms): 573 to 1,038 s each on 16 vCPUs (AMD EPYC)."]}